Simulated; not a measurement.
{"subject": "a clean grain boundary", "material": "MgO (rock salt)", "boundary": "Σ15 (5-12)[11-2] symmetric tilt boundary", "method": "Plane-wave PAW DFT in our DFT code, at 0 K, without vibrations or spin–orbit coupling. The cell is a periodic bicrystal of 158 atoms, with two equivalent boundaries about 16 Å apart. r²SCAN relaxed its atoms (to 0.01 eV/Å, from a shaken start in place of the program's test for saddles) and its third vector, with the other two held at r²SCAN's bulk lattice. The boundary's energy is the bicrystal's excess over the perfect crystal, on the same k-points in the plane. The work of separation is the energy to part one boundary into two faces in the same repeat, so it has no plastic work and no larger reconstruction. The faces are as the cut leaves them, and may keep part of the boundary. r²SCAN relaxed the faces on a coarser mesh, and their energy is on the bicrystal's. The values in HSE06 and PBEsol are single points on r²SCAN's structures, scaled evenly to each method's own bulk volume. The bicrystal's mesh has 8 k-points (6 in HSE06), a Gaussian smearing of 0.01 eV is extrapolated to none, and the smooth cutoff's middle is 540 eV in r²SCAN, 510 eV in HSE06 and 510 eV in PBEsol. The search for lower electronic states was on for these energies.", "search": "Potentials only proposed the structures. 585 trials, many with annealing, varied the grains' slide and the boundary's number of atoms, in one coincidence cell alone, at the crystal's own composition. Most ran on the learned potential NEP89, and the learned potential PET-MAD ranked the best. The first two searches, which were independent, ended on the same energy. r²SCAN relaxed 4 candidates, and this is the lowest that ended soundly, or the simplest within 0.003 J/m² plus 0.7% of it. The cut is the weakest that the potential found among 70 flat and wavy ones, with the two weakest compared in r²SCAN.", "lab_check": "Too few measurements could be compared to pass or fail our energies of oxides' boundaries. The mean error of r²SCAN was 0.83 J/m² for 2 loosely measured polycrystals, MgO and Al₂O₃ (45% of their size). Two or three ordered boundaries stood for each.", "our_tests": "These are of samples from all our crystals. Of 62 boundaries searched again, about three times as long and from other seeds, 4 fell by 3 to 5% in energy and no other by over 1%. In 30, grains 1.7 times as thick changed the energy by 1.3% on average (at most 6.5%), and the excess volume by 0.03 Å (10% of its mean). Relaxing 13 again, with no symmetry and the program's own tolerances and test for saddles, left 12 within 0.5%, while one grain of the other transformed. On six, VASP's r²SCAN was within 3% of our DFT code's in the work of separation, and in the energy within 4%, or 0.003 J/m² for a twin of 0.02.", "doubts": ["Its work of separation is an upper bound, as a larger repeat or a further search may find a weaker cut."], "geometry": {"relation": "The upper grain is the lower one turned by 180° about the boundary's normal.", "disorientation_deg": 48.2, "lower_grain's_directions": {"x": "[11-2]", "y": "[021]"}, "r²SCAN_lattice_constants_A": [4.204, 4.204, 4.204], "in_series": ["symmetric tilt about [11-2], at 78.5° (the tilt angle, which is 0° on (1-10))"]}, "boundary_energy_J_m2": {"r²SCAN": 2.342, "HSE06": 2.219, "PBEsol": 2.219}, "work_of_separation_J_m2": {"r²SCAN": 1.76, "HSE06": 1.62, "PBEsol": 1.63}, "agreement": "The methods agree on the sign of the boundary's energy, and span 5% of r²SCAN's value. The methods agree on the sign of the work of separation, and span 8% of r²SCAN's value.", "r²SCAN_plain_faces": {"about": "r²SCAN relaxed the perfect crystal's slab, 14 Å thick or more and in its smallest repeat, at the flat cut on this plane that the potential found weakest. Where the grains' planes differ, it's the mean of their two slabs. Those faces may be polar, and then lie far above the reconstructed ones that a real crystal would have. The work to those faces is the work of that cleaving less the boundary's energy.", "work_of_cleaving_the_perfect_crystal_J_m2": 4.64, "work_of_separation_to_those_faces_J_m2": 2.3}, "r²SCAN_form": {"about": "A bond joins unlike atoms within 2.63 Å, so any between like atoms go uncounted. An atom is disturbed if its nearest shells, of twelve or more atoms, lie, as a root mean square, over a tenth of the shortest bond from their places in either grain. A hole's radius is the distance from its middle to the nearest nucleus. Counts are for one boundary.", "excess_volume_A3_per_A2": 1.2, "repeat_in_coincidence_cells": 1, "repeat's_area_A2": 48.4, "the_boundary's_plane_is": "a glide plane", "disturbed_atoms_per_nm2": 57.9, "net_bonds_missing_per_nm2": 24.8, "bonds_cut_in_separation_per_nm2": 14.5, "shortest_distances_A": {"bicrystal": {"Mg–Mg": 2.73, "Mg–O": 1.84, "O–O": 2.8}, "bulk": {"Mg–Mg": 2.97, "Mg–O": 2.1, "O–O": 2.97}}, "roomiest_hole's_radius_A": {"bicrystal": 2.58, "bulk": 1.82}}, "r²SCAN_sites": {"about": "The 12 most disturbed of the boundary's unlike sites, and then the bulk's.", "columns": ["element", "height_over_the_boundary_A", "in_each_repeat", "bonds", "shortest_bond_A", "mean_bond_A", "voronoi_volume_A3", "bader_charge_e"], "rows": [["Mg", 0.93, 2, 4, 1.84, 1.94, 12.3, 1.71], ["O", 0.91, 2, 4, 1.84, 1.94, 12.8, -1.71], ["Mg", 1.05, 2, 5, 1.97, 2.09, 12.2, 1.74], ["O", 1.07, 2, 5, 1.96, 2.08, 12.0, -1.74], ["O", 1.56, 2, 5, 1.96, 2.08, 12.0, -1.74], ["Mg", 1.59, 2, 5, 1.99, 2.07, 11.6, 1.74], ["Mg", 2.03, 2, 5, 1.99, 2.06, 11.8, 1.73], ["O", 1.99, 2, 5, 1.97, 2.04, 11.7, -1.73], ["Mg", 2.42, 2, 5, 2.02, 2.05, 11.9, 1.73], ["O", 2.39, 2, 5, 2.02, 2.05, 11.9, -1.73], ["O", 2.56, 2, 6, 1.98, 2.13, 9.7, -1.76], ["Mg", 2.56, 2, 6, 1.95, 2.11, 9.4, 1.75], ["Mg", "bulk", null, 6, 2.1, 2.1, 9.3, 1.74], ["O", "bulk", null, 6, 2.1, 2.1, 9.3, -1.74]]}, "band_edges_eV": {"about": "The bicrystal's levels are of its sampled k-points alone, which can miss their extremes by tenths of an eV, and a level within about 0.05 eV of an edge can't be told from it. The grains' edges are the perfect crystal's, aligned by the potentials at the atoms in their middles, and where the grains differ, the edge nearer to midgap is taken, and their offset alone narrows the cell's gap. A level beyond its edge, or a gap wider than the crystal's, comes from that sampling or the thin grains, and means only that no level was found in the gap there.", "r²SCAN": {"gap": 3.87, "the_perfect_crystal's_gap": 5.69, "highest_filled_level_over_the_valence_edge": 0.14, "lowest_empty_level_over_the_conduction_edge": -1.66}, "HSE06": {"gap": 4.87, "the_perfect_crystal's_gap": 6.55, "highest_filled_level_over_the_valence_edge": 0.1, "lowest_empty_level_over_the_conduction_edge": -1.57}, "PBEsol": {"gap": 3.23, "the_perfect_crystal's_gap": 4.62, "highest_filled_level_over_the_valence_edge": 0.12, "lowest_empty_level_over_the_conduction_edge": -1.26}}, "r²SCAN_other_forms": [{"repeat_in_coincidence_cells": 1, "boundary_energy_J_m2": 2.656, "excess_volume_A3_per_A2": 1.01}, {"repeat_in_coincidence_cells": 1, "boundary_energy_J_m2": 2.701, "excess_volume_A3_per_A2": 1.31}], "r²SCAN_structure": {"about": "The relaxed bicrystal, in Cartesian Å. One boundary lies at z = 16.39, and the other at about -1.", "cell": [[5.149, 0.0, 0.0], [0.0, 9.4, 0.0], [-0.862, 0.941, 32.717]], "atoms": ["O 3.35 2.87 0.25", "Mg 3.38 7.55 0.28", "O 2.52 5.63 0.68", "Mg 2.52 0.90 0.71", "O 1.72 8.48 1.08", "Mg 1.75 3.81 1.11", "Mg 0.84 6.60 1.25", "O 0.83 1.89 1.25", "Mg 0.00 9.32 1.72", "O 0.00 4.65 1.73", "Mg 4.28 2.85 2.17", "O 4.28 7.53 2.18", "Mg 3.43 5.66 2.53", "O 3.44 0.96 2.54", "Mg 2.56 8.44 2.94", "O 2.57 3.74 2.96", "O 1.71 6.57 3.33", "Mg 1.72 1.87 3.35", "O 0.85 9.42 3.69", "Mg 0.85 4.72 3.69", "Mg 0.00 7.52 4.07", "O 0.01 2.82 4.07", "Mg 4.29 0.93 4.46", "O 4.29 5.63 4.46", "O 3.43 8.46 4.85", "Mg 3.43 3.76 4.86", "Mg 2.57 6.58 5.23", "O 2.58 1.88 5.24", "Mg 1.72 9.40 5.62", "O 1.71 4.70 5.62", "O 0.86 7.52 6.00", "Mg 0.86 2.82 6.01", "Mg 0.00 5.64 6.38", "O 0.00 0.94 6.38", "Mg 4.29 8.46 6.77", "O 4.29 3.76 6.77", "O 3.43 6.58 7.15", "Mg 3.43 1.88 7.15", "O 2.57 9.40 7.54", "Mg 2.57 4.70 7.54", "Mg 1.71 7.52 7.92", "O 1.72 2.82 7.92", "O 0.86 5.64 8.31", "Mg 0.86 0.94 8.31", "O 0.00 8.46 8.69", "Mg 0.00 3.76 8.69", "Mg 4.29 6.58 9.07", "O 4.29 1.88 9.07", "O 3.43 4.70 9.45", "Mg 3.43 9.40 9.45", "O 2.57 7.52 9.83", "Mg 2.58 2.82 9.84", "Mg 1.72 5.64 10.22", "O 1.72 0.94 10.22", "O 0.86 3.77 10.61", "Mg 0.85 8.47 10.61", "O -0.01 6.58 11.01", "Mg 0.00 1.88 11.01", "Mg 4.29 4.68 11.38", "O 4.29 9.38 11.38", "Mg 3.43 7.53 11.72", "O 3.44 2.83 11.74", "O 2.58 5.66 12.11", "Mg 2.59 0.96 12.13", "O 1.71 8.44 12.53", "Mg 1.71 3.74 12.54", "O 0.87 1.87 12.89", "Mg 0.87 6.55 12.90", "O 0.00 4.75 13.34", "Mg 0.00 9.48 13.35", "O 4.32 7.51 13.82", "Mg 4.31 2.80 13.83", "Mg 3.39 5.59 13.96", "O 3.42 0.92 14.00", "Mg 2.62 8.50 14.36", "O 2.63 3.77 14.39", "Mg 1.77 1.85 14.80", "O 1.80 6.53 14.83", "O 1.11 9.39 15.32", "Mg 1.13 4.63 15.34", "Mg 0.29 7.61 15.46", "O 0.20 2.87 15.48", "O 0.20 7.57 17.30", "Mg 0.29 2.92 17.31", "Mg 1.13 9.33 17.44", "O 1.11 4.69 17.46", "O 1.80 1.83 17.95", "Mg 1.77 6.55 17.98", "O 2.63 8.47 18.38", "Mg 2.62 3.80 18.41", "O 3.42 5.62 18.78", "Mg 3.39 0.89 18.81", "Mg 4.31 7.50 18.95", "O 4.32 2.81 18.95", "Mg 0.00 4.78 19.42", "O 0.00 9.45 19.43", "Mg 0.87 1.85 19.87", "O 0.87 6.57 19.88", "Mg 1.71 8.44 20.23", "O 1.71 3.74 20.24", "Mg 2.59 5.66 20.65", "O 2.58 0.96 20.66", "O 3.44 7.53 21.04", "Mg 3.43 2.83 21.05", "O 4.29 4.68 21.39", "Mg 4.29 9.38 21.40", "Mg -0.01 6.58 21.77", "O -0.01 1.88 21.77", "O 0.86 8.47 22.16", "Mg 0.85 3.77 22.16", "O 1.72 5.64 22.55", "Mg 1.71 0.94 22.56", "Mg 2.58 7.52 22.93", "O 2.57 2.82 22.94", "O 3.43 9.40 23.33", "Mg 3.43 4.70 23.33", "O 4.29 6.58 23.70", "Mg 4.29 1.88 23.71", "Mg 0.00 8.46 24.08", "O -0.01 3.76 24.09", "O 0.85 0.94 24.46", "Mg 0.86 5.64 24.46", "O 1.72 7.52 24.85", "Mg 1.71 2.82 24.86", "Mg 2.57 9.40 25.23", "O 2.57 4.70 25.24", "Mg 3.43 6.57 25.63", "O 3.43 1.87 25.63", "O 4.30 8.46 26.02", "Mg 4.29 3.76 26.02", "Mg -0.01 0.96 26.40", "O -0.01 5.66 26.40", "Mg 0.86 7.51 26.74", "O 0.85 2.81 26.76", "O 1.71 9.38 27.13", "Mg 1.70 4.68 27.15", "O 2.58 6.60 27.55", "Mg 2.57 1.90 27.56", "O 3.42 3.77 27.91", "Mg 3.42 8.49 27.92", "O 4.29 0.89 28.36", "Mg 4.29 5.56 28.37", "O -0.03 7.53 28.84", "Mg -0.02 2.84 28.84", "Mg 0.89 9.45 28.98", "O 0.86 4.72 29.01", "Mg 1.66 6.54 29.38", "O 1.66 1.87 29.41", "Mg 2.52 3.79 29.81", "O 2.49 8.51 29.84", "O 3.17 5.65 30.33", "Mg 3.16 1.01 30.35", "Mg 4.00 7.43 30.48", "O 4.09 2.77 30.49", "O 4.09 7.47 32.31", "Mg 4.00 2.73 32.33", "Mg 3.16 5.71 32.45", "O 3.17 0.95 32.47"]}, "run_times": ["search for the boundary's low forms, on the learned potential NEP89 (in LAMMPS) and the learned potential PET-MAD, 2 runs: 560 to 610 s each on 16 vCPUs (AMD EPYC).", "r²SCAN relaxation of the bulk, in our DFT code (2 atoms): 5 s on 16 vCPUs (AMD EPYC).", "r²SCAN relaxation of one form of the boundary, with single points of it and of the perfect crystal, in our DFT code, 4 runs (152 to 158 atoms): 146 to 295 s each on 16 vCPUs (AMD EPYC, Intel Xeon).", "r²SCAN single points of the bicrystal and the perfect crystal, in our DFT code, 3 runs (152 to 158 atoms): 189 to 199 s each on 16 vCPUs (AMD EPYC).", "search for the weakest cut, on the learned potential PET-MAD (158 atoms): 150 s on 16 vCPUs (Intel Xeon).", "r²SCAN relaxation and single point of the cleaved cell, in our DFT code, 2 runs (158 atoms): 111 to 139 s each on 32 vCPUs (AMD EPYC).", "HSE06 relaxation of the bulk, in our DFT code (2 atoms): 25 s on 16 vCPUs (AMD EPYC).", "HSE06 single points of the bicrystal and the perfect crystal, in our DFT code (158 atoms): 80 s on one H100.", "HSE06 single point of the cleaved cell, in our DFT code (158 atoms): 61 s on one H100.", "PBEsol relaxation of the bulk, in our DFT code (2 atoms): 5 s on 16 vCPUs (AMD EPYC).", "PBEsol single points of the bicrystal and the perfect crystal, in our DFT code (158 atoms): 155 s on 16 vCPUs (Intel Xeon).", "PBEsol single point of the cleaved cell, in our DFT code (158 atoms): 105 s on 32 vCPUs (AMD EPYC).", "search for the perfect crystal's weakest flat cut, on the learned potential PET-MAD (74 atoms): 33 s on 8 vCPUs (Intel Xeon).", "r²SCAN relaxation and single point of the cleaved cell, in our DFT code (74 atoms): 179 s on 16 vCPUs (Intel Xeon)."]}